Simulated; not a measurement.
{"formula": "CrMn3", "space_group": "P-4m2", "property": "optical response and colour of a metal", "method": {"name": "r²SCAN", "program": "dft", "known_error": "In our tests on 21 metals, its reflectance near 633 nm missed the measured one by 4 percentage points in the median, but by 19 to 28 in copper, TiN and AuAl₂, and in an earlier test by 38 in VN."}, "notes": ["The spectrum is that of independent particles, without local fields or spin–orbit coupling. The free electrons' damping isn't calculated, but taken as 0.1 eV. The transitions between bands are smeared by 0.1 eV, and their lifetimes, which would smooth peaks and dips, are left out.", "A reflectance is a flat surface's at normal incidence, and the colour is that of its mirror reflection in daylight. They and ε are means over polarisations. The film is free-standing and has that mean ε, and the sunlight is AM1.5G. The sphere is far smaller than the wavelength, and a value for a range is a mean over photon energy.", "These are the figures of the magnetic order that is given, and can change much with that order. The plasma energy and colour can be far off if the moments are false.", "The lowest plasmon is taken as the first energy at which ε₁ rises through zero with an ε₂ under 2, or under 5 if that zero is sharp. The strongest peak of energy loss can lie far higher. Over 8 eV ε₁ often grazes zero, so the plasmon can be many eV wide, and another zero could have counted. Its energy hasn't been tested against measurement.", "The remaining notes are on the crystal's structure and ground state.", "r²SCAN puts the magnetic metals Cr, Fe and Co too low in energy beside many of their compounds, so one that has been made can seem unstable, most of all where that element is among its competing phases.", "r²SCAN can give a metal moments that are too large, or that the real one lacks, and can choose the wrong order.", "r²SCAN's large moments on Mn made several metals' volumes over 5% too large in our tests."], "caution": "The crystal's structure or ground state is in some doubt; see the notes after the results.", "values": {"unscreened_plasma_energy_of_free_electrons_eV": 2.71, "least_unscreened_plasma_energy_over_polarisations_eV": 2.62, "polarisation_of_plasmon_and_onset": "none, as they are those of the mean ε", "lowest_plasmon_eV": 12.21, "interband_onset_eV": null, "reflectance_percent": {"450 nm": 49, "550 nm": 49, "633 nm": 48, "650 nm": 49}, "permittivity_at_633_nm": {"ε1": 5.2, "ε2": 18}, "interband_ε2": {"0.5 eV": 38, "0.75 eV": 46, "1 eV": 31, "1.25 eV": 24, "1.5 eV": 20, "2 eV": 18, "3 eV": 17, "5 eV": 8.6}, "colour_CIELAB": {"L*": 75, "a*": 0, "b*": -1, "C*": 1}, "sunlight_absorbed_by_an_opaque_piece_percent": 47, "daylight_through_a_10_nm_film_percent": 24, "width_of_hyperbolic_range_eV": 0.0, "absorption_of_a_small_sphere_in_water_um2_per_um3": {"400 to 700 nm": 13, "700 to 1350 nm": 5.5}, "mean_interband_ε2_from_800_to_2500_nm": 32}, "structure": {"cell": {"a": 4.965, "c": 4.771}, "sites": [["Cr", "2g", 0, 0.5, 0.2257], ["Mn", "1a", 0, 0, 0], ["Mn", "1d", 0, 0, 0.5], ["Mn", "4k", 0.252, 0.5, 0.7415]], "relaxed_in": "r²SCAN", "starting_structure": "a calculated one from the Alexandria database"}, "ground_state": {"method": "r²SCAN", "program": "dft", "energy_above_hull_meV_per_atom": 118, "magnetic_order": "ferrimagnetic"}, "notes_on_the_results": {"notes": ["The free electrons' plasma energy is 2.71 eV (2.6 across c and 2.9 along c). The mean ε₁ first rises through zero at 0.40 eV, but with an ε₂ of 47 that is too damped to count as a plasmon. The lowest zero that is sharp, or has little loss, is the plasmon at 12.21 eV.", "Up to 8 eV, the mean ε₂ of the transitions between bands has a local peak of 46 at 0.8 eV. It is already over 1 at 0.3 eV, the lowest energy that is looked at, so no onset is given. A clear window, in which it stays under 1 just above the plasmon, is looked for only where the plasmon lies under 5 eV.", "The absorption of a small sphere of it in water has no strong, clear peak between 0.5 and 5 eV, but rises to 61 μm² per μm³ by 5 eV. The sphere's plasmon needs ε₁ near −3.5 and a small ε₂.", "From 0.89 eV to 1.17 eV, ε₁ is negative for one polarisation and positive for another, and that is the widest of several such stretches. But to count as hyperbolic it has to be larger in size than ε₂ in both, and no such range is 0.05 eV wide. Within that stretch it comes nearest at 1.00 eV, where ε is −5.4 + 35i across c and 8.1 + 26i along c.", "The remaining notes are on the crystal's structure and ground state.", "The crystal's relaxation began in space group Pm-3n with 8 atoms in the primitive cell, and didn't keep that symmetry.", "Another structure of this formula, one built by analogy in space group Fm-3m, lies 98 meV per atom below the crystal.", "A non-collinear magnetic order, of which none was calculated, is likely to be lower.", "Against the structure on which the magnetic orders were first compared, the lowest one's relaxation strains the crystal by up to 2.9% and shifts atoms by up to 0.12 Å."]}, "run_times": {"this_property": ["r²SCAN single point with independent-particle optics (8 atoms, 686 k-points, 142 bands, k·p interpolation between the k-points, spin-polarised): 1.9 min on 4 vCPUs (AMD EPYC)."]}}